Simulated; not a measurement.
{"series": "O atoms through sheets with no defect", "what_changes": "the sheet", "about": "These values are gathered from the members' own records, and the series may have further members that aren't given here. A pair of members is compared in the methods that have both. The methods disagree on it if two put it in opposite orders, each by more than any stated margin, and it's otherwise too close to tell if one is within that margin. Signs are counted likewise. A percentage is null where the mean size is within the margin. Agreement between methods doesn't show that they're right.", "quantities": [{"quantity": "the barrier for one neutral atom to pass through, from where it lands on the upper face (0 where it falls into the opening; a low one can hide a deep trap, as it leaves out the energy to get away), in eV", "methods_and_checks": ["Plane-wave PAW DFT in VASP 6.6.1, on a neutral, free-standing sheet. r²SCAN+rVV10 (in TaS₂ and NbS₂, rev-vdW-DF2) relaxed the minima and paths, which the learned potential PET-MAD-S 1.6 proposed, and the other functionals are single points at its structures. Energies are static, with no zero-point terms. This kind missed its only measured barrier: r²SCAN+rVV10 gives 4.2 eV for H through flat graphene, four times the 1.0 eV that one lab infers for it (Sun et al., arXiv:1912.09220), perhaps of another process. H's binding to graphene is within 3% of a value inferred from its lifetime on graphite, and Si's bond in graphene's vacancy within 4% of its imaged length. Six of seven observed sites or moments are right. The exception is H on h-BN, which is seen on B in a thin film, and here rests unbonded. Nothing is checked for the chalcogenides, or for a barrier at a defect. The search can miss a lower path or minimum. Two random cases that were searched again, harder and from another seed, gave the same within 1 meV, which is too few to say how often. The cell's size is still untested for atoms. The other functionals are at the main one's lattice constant, so part of their spread is strain. In graphene and h-BN, RPBE gains about 0.8 eV for each Å by which the sheet's bonds lengthen in all, which can be most of a low barrier, and rev-vdW-DF2 a third of that. "], "members": [{"member": "graphene", "note": "In r²SCAN+rVV10 the top lies 3.5 eV over the free atom, so a landed atom leaves the sheet more easily than it passes, unless leaving has as high a barrier, which wasn't calculated.", "r²SCAN+rVV10": 5.25, "HSE06+D3(BJ)": 5.25, "rev-vdW-DF2": 5.11, "RPBE+D3(0)": 5.23}, {"member": "hexagonal bilayer SiO₂", "note": "There is no barrier to give, as no path gave a reliable top. The guest is one of the sheet's own elements, so it can fill an empty site, or change places with one of the sheet's atoms. Only its own passage was searched, and such an exchange may be far easier, so no rate is given."}, {"member": "monolayer 1H-MoS₂", "r²SCAN+rVV10": 3.46, "HSE06+D3(BJ)": 3.85, "rev-vdW-DF2": 3.12, "RPBE+D3(0)": 3.63}, {"member": "monolayer 1H-WSe₂", "note": "A trap lies on the path, out of which the atom has to climb about 2.4 eV in r²SCAN+rVV10, more than the barrier from above. The highest hop stays outside the sheet, on one face, so the crossing itself is easier than the barrier. 1 of the proposed minima didn't relax in DFT, and could be lower.", "r²SCAN+rVV10": 1.62, "HSE06+D3(BJ)": 1.76, "rev-vdW-DF2": 1.46, "RPBE+D3(0)": 1.56}, {"member": "monolayer h-BN", "note": "In r²SCAN+rVV10 the top lies 2.2 eV over the free atom, so a landed atom leaves the sheet more easily than it passes, unless leaving has as high a barrier, which wasn't calculated.", "r²SCAN+rVV10": 3.71, "HSE06+D3(BJ)": 3.72, "rev-vdW-DF2": 3.57, "RPBE+D3(0)": 3.59}], "agreement": {"margin": 0.1, "all methods": {"on_each_member's_sign": {"agree": 4, "disagree": 0}, "on_each_pair's_order": {"agree": 5, "disagree": 1}}, "HSE06+D3(BJ) against r²SCAN+rVV10": {"on_each_member's_sign": {"agree": 4, "disagree": 0}, "on_each_pair's_order": {"agree": 5, "disagree": 1}, "mean_difference": 0.135, "mean_absolute_difference_as_percent_of_the_mean_size": 3.8, "mean_absolute_difference_in_changes_between_members_as_percent_of_their_mean_size": 11.7}, "rev-vdW-DF2 against r²SCAN+rVV10": {"on_each_member's_sign": {"agree": 4, "disagree": 0}, "on_each_pair's_order": {"agree": 6, "disagree": 0}, "mean_difference": -0.195, "mean_absolute_difference_as_percent_of_the_mean_size": 5.6, "mean_absolute_difference_in_changes_between_members_as_percent_of_their_mean_size": 5.6}, "RPBE+D3(0) against r²SCAN+rVV10": {"on_each_member's_sign": {"agree": 4, "disagree": 0}, "on_each_pair's_order": {"agree": 5, "disagree": 0, "too_close_to_tell": 1}, "mean_difference": -0.0075, "mean_absolute_difference_as_percent_of_the_mean_size": 2.6, "mean_absolute_difference_in_changes_between_members_as_percent_of_their_mean_size": 8.2}}}, {"quantity": "the atom's binding energy in the deepest minimum that was found at the opening with the sheet's atoms in their places, from the free atom (positive where it binds), in eV", "methods_and_checks": ["Plane-wave PAW DFT in VASP 6.6.1, on a neutral, free-standing sheet. r²SCAN+rVV10 (in TaS₂ and NbS₂, rev-vdW-DF2) relaxed the minima and paths, which the learned potential PET-MAD-S 1.6 proposed, and the other functionals are single points at its structures. Energies are static, with no zero-point terms. This kind missed its only measured barrier: r²SCAN+rVV10 gives 4.2 eV for H through flat graphene, four times the 1.0 eV that one lab infers for it (Sun et al., arXiv:1912.09220), perhaps of another process. H's binding to graphene is within 3% of a value inferred from its lifetime on graphite, and Si's bond in graphene's vacancy within 4% of its imaged length. Six of seven observed sites or moments are right. The exception is H on h-BN, which is seen on B in a thin film, and here rests unbonded. Nothing is checked for the chalcogenides, or for a barrier at a defect. The search can miss a lower path or minimum. Two random cases that were searched again, harder and from another seed, gave the same within 1 meV, which is too few to say how often. The cell's size is still untested for atoms. The other functionals are at the main one's lattice constant, so part of their spread is strain. In graphene and h-BN, RPBE gains about 0.8 eV for each Å by which the sheet's bonds lengthen in all, which can be most of a low barrier, and rev-vdW-DF2 a third of that. "], "members": [{"member": "graphene", "r²SCAN+rVV10": 1.79, "HSE06+D3(BJ)": 1.6, "rev-vdW-DF2": 2.18, "RPBE+D3(0)": 1.82}, {"member": "hexagonal bilayer SiO₂", "r²SCAN+rVV10": 0.94, "HSE06+D3(BJ)": 0.78, "rev-vdW-DF2": 1.3, "RPBE+D3(0)": 0.93}, {"member": "monolayer 1H-MoS₂", "r²SCAN+rVV10": 3.38, "HSE06+D3(BJ)": 3.2, "rev-vdW-DF2": 3.62, "RPBE+D3(0)": 3.41}, {"member": "monolayer 1H-WSe₂", "note": "1 of the proposed minima didn't relax in DFT, and could be lower.", "r²SCAN+rVV10": 3.08, "HSE06+D3(BJ)": 2.68, "rev-vdW-DF2": 3.51, "RPBE+D3(0)": 2.65}, {"member": "monolayer h-BN", "r²SCAN+rVV10": 1.55, "HSE06+D3(BJ)": 1.4, "rev-vdW-DF2": 1.94, "RPBE+D3(0)": 1.6}], "agreement": {"margin": 0.1, "all methods": {"on_each_member's_sign": {"agree": 5, "disagree": 0}, "on_each_pair's_order": {"agree": 10, "disagree": 0}}, "HSE06+D3(BJ) against r²SCAN+rVV10": {"on_each_member's_sign": {"agree": 5, "disagree": 0}, "on_each_pair's_order": {"agree": 10, "disagree": 0}, "mean_difference": -0.216, "mean_absolute_difference_as_percent_of_the_mean_size": 10.1, "mean_absolute_difference_in_changes_between_members_as_percent_of_their_mean_size": 8.3}, "rev-vdW-DF2 against r²SCAN+rVV10": {"on_each_member's_sign": {"agree": 5, "disagree": 0}, "on_each_pair's_order": {"agree": 10, "disagree": 0}, "mean_difference": 0.362, "mean_absolute_difference_as_percent_of_the_mean_size": 16.9, "mean_absolute_difference_in_changes_between_members_as_percent_of_their_mean_size": 6.4}, "RPBE+D3(0) against r²SCAN+rVV10": {"on_each_member's_sign": {"agree": 5, "disagree": 0}, "on_each_pair's_order": {"agree": 10, "disagree": 0}, "mean_difference": -0.066, "mean_absolute_difference_as_percent_of_the_mean_size": 5.1, "mean_absolute_difference_in_changes_between_members_as_percent_of_their_mean_size": 15.6}}}]}